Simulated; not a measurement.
{"what": "Modifying a surface, as before an etch: added HCl, on hydroxylated bixbyite In₂O₃(111), with 3.4 bridging OH per nm²", "coverage": "4 HCl molecules in the cell, which is 2.3 per nm², or 4 for each (1×1) cell of the unreconstructed face", "series": "The coverage changes, through 1, 2, 4, 6 and 8 in the cell.", "method": "Plane-wave PAW DFT in our DFT code, with a smooth cutoff centred on 570 eV, a Γ-centred 2×2 mesh, a dipole correction, and Gaussian smearing of 0.02 eV, extrapolated to zero. Slabs and gases were relaxed in r²SCAN+rVV10. RPBE, rev-vdW-DF2 and HSE06 are single points on the r²SCAN+rVV10 structures and lattice, and of those only rev-vdW-DF2 has dispersion. The cell keeps the untreated lattice, so a modified layer can be strained. Energies have no zero-point, thermal or spin–orbit terms, and none is a barrier. Each slab's energy had a search for lower electronic states, spin-polarised ones included (a lighter one in HSE06). Each gas is the lowest of a few shapes, in each functional's own lowest spin, which needn't be the measured ground state.", "starting_surface": "In₄₈H₁₂O₇₈, over 177.7 Å². The slab was cut from the bulk crystal, with 3 trilayers, of which the lowest is held. Water was split on it, at places that were sought with the learned potential PET-MAD and ranked in r²SCAN+rVV10. Its back has the same ending, which is held too.", "search": "Basin hopping with short anneals, on the learned potentials PET-MAD-XS and PET-MAD-S (1.6), which have no spin, tried 6,909 structures, with the added atoms on the surface, in its bonds and beneath it. From the lowest, 400 more were tried on another learned potential. The lowest structures with other added elements were also tried here, first on a learned potential. The surface's own atoms could move, but none was added or lost. A structure didn't count if a molecule had come off (but for a hydride that hydrogen bonds hold), if two like added atoms had bonded, if one lay among the held atoms, or if it stood over 6 Å above the starting top. DFT calculated 20 of them and relaxed 17, with PET-MAD-S choosing the optimiser's steps. The lowest in this cell needn't be the real surface's form, nor one that it can reach.", "known_errors": "This surface's values haven't been checked against measurements. On elemental metals, r²SCAN+rVV10 overbound 14 measured adatoms by a mean 12% of their bonds (0.41 eV), and RPBE erred by 5%. Against nine measured enthalpies of reactions among main-group gases, the bare electronic energies were off by a mean 2% (0.16 eV) in r²SCAN+rVV10, 8% in RPBE, 5% in rev-vdW-DF2 and 2% in HSE06. Against four of tungsten's fluorides, which also lack spin–orbit coupling, r²SCAN+rVV10 overbound by a mean 7% (0.9 eV). Removal energies haven't been checked against measurements, and aren't etch rates. They can jump by several eV between coverages, with how well the hole heals. Of about 1,600 whose remaining atoms another calculation also reached, a fifth were over 10% lower with the rest in its lowest known form. RPBE's removal energies can be far below the others'. In one test each on Si, TiN and HfO₂, relaxing the slabs in RPBE at its own volume raised them by 1, 5 and 19% (up to 0.65 eV), which closed under a fifth of that difference. A second search, twice as hard and from another seed, ended over 0.05 eV a cell above or below the first in 3 of 78 plain overlayers, and in 33 of 76 rebuilt layers. Those 33 differed by a median 3% of the mean reaction energy (0.04 eV), and four by over 10%. On the same structures and one k-point, VASP differed from our DFT code by a mean 0.7% in both 173 reaction energies (0.01 eV) and 100 removal energies (0.03 eV). Lower structures can still have been missed. A rebuilt layer's shift of levels depends on the structure that its search ended in, which all the methods share. In 76 such layers a second search moved it by a mean 22% (0.24 eV) in r²SCAN+rVV10, and by up to 2 eV, with a change of sign. It moved 78 plain overlayers' shifts by a mean 4%, and seven of those by 0.05 to 0.5 eV.", "lowest_structure_in_r²SCAN+rVV10": "Back bonds broken in the cell: 5 (5 of them to the starting surface's bridging OH, NHₓ or F). Added atoms that lie beneath a neighbour, other than H on N, O or a halogen: 0. Still whole: 0 of the 4 HCl. New bonds among the surface's own atoms: 2 In–O. Formed, and still on the surface: 2 H₂O (2 bonded to an atom of the surface).", "reaction_energies_eV (negative is downhill)": [{"reaction": "HCl(g) → HCl(surface, split or whole)", "mean_from_the_starting_surface": {"r²SCAN+rVV10": -1.94, "RPBE": -1.06, "rev-vdW-DF2": -1.64, "HSE06": -1.65}, "methods_on_its_sign": "they agree", "mean_from_2_to_4_in_the_cell": {"r²SCAN+rVV10": -1.72, "RPBE": -0.8, "rev-vdW-DF2": -1.4, "HSE06": -1.41}}], "taking_off_an_atom": {"about": "The energy to take one atom of the surface into the gas, alone or with ligands from within 5 Å. PET-MAD-S ranked up to 12 unlike atoms that have enough within that reach, mostly with only their own and the nearest others, and DFT relaxed what the easiest of those left behind. That had no further search, so each value is an upper bound on its reaction's energy in this cell. A lone atom was taken from a modified site. Bonds and moves are net changes, since a like atom can drop into the hole. Only these products were tried.", "from_this_surface": [{"leaves_as": "InCl₃(g)", "its_unpaired_electrons_in_r²SCAN+rVV10": 0, "energy_eV": {"r²SCAN+rVV10": 6.38, "RPBE": 3.22, "rev-vdW-DF2": 5.33, "HSE06": 4.84}, "methods_on_the_sign": "they agree", "bonds_cut": {"In–O": 5, "In–Cl": 4}, "its_ligands": "It had 1 of its 3 ligands, and took 2 from other atoms.", "atoms_tried": 2, "largest_move_of_the_rest_Å": 1.15}, {"leaves_as": "H₂O(g)", "its_unpaired_electrons_in_r²SCAN+rVV10": 0, "energy_eV": {"r²SCAN+rVV10": 1.03, "RPBE": 0.33, "rev-vdW-DF2": 0.83, "HSE06": 0.74}, "methods_on_the_sign": "they agree", "bonds_cut": {"In–O": 1}, "net_bonds_gained_by_the_rest": {"In–Cl": 1}, "its_ligands": "It had 2 of its 2 ligands already.", "atoms_tried": 12, "largest_move_of_the_rest_Å": 0.87}]}, "the_modified_layer": {"about": "All in r²SCAN+rVV10, as means over each group. For the surface's own atoms, two numbers are the values before and after the modification. Bonds are judged by distance. A back bond joins two of the starting surface's atoms, other than H and terminal groups, and counts as broken once it's 25% longer or another atom has gone into it. ICOHP (more negative for a stronger covalent bond, and not a bond energy) and the bond order ICOBI come from our DFT code's own, still provisional projection, and compare only between bonds of the same elements. Bader's charges are left out where their basins are in doubt. Löwdin's depend on the projection, and show only trends.", "added_atoms": [{"atoms": "3 Cl, bonded to 2 In", "height_over_those_Å": 1.9, "Bader_charge_e": -0.68, "Löwdin_charge_e": -0.33, "Cl–In": {"length_Å": 2.703, "range_Å": [2.61, 2.91], "ICOHP_eV": -2.78, "ICOBI": 0.39}}, {"atoms": "1 Cl, bonded to 1 In", "height_over_those_Å": 2.52, "Bader_charge_e": -0.68, "Löwdin_charge_e": -0.43, "Cl–In": {"length_Å": 2.533, "ICOHP_eV": -4.03, "ICOBI": 0.55}}, {"atoms": "4 H, bonded to 1 O", "height_over_those_Å": 0.56, "Bader_charge_e": 0.61, "Löwdin_charge_e": 0.4, "H–O": {"length_Å": 0.984, "ICOHP_eV": -9.0, "ICOBI": 0.75}}], "lowest_and_highest_added_atom_over_the_starting_top_Å": [-0.76, 0.45], "mean_distance_to_the_nearest_like_added_atom_Å": {"H": 3.51, "Cl": 4.22}, "the_surface's_atoms": [{"atoms": "7 In, bonded to 1 Cl of the added atoms", "rise_Å": 0.01, "Bader_charge_e": [1.94, 1.93], "change_of_Löwdin_charge_e": -0.06, "back_bonds_an_atom": {"before": 5.6, "kept": 5.0, "broken": 0.6}, "kept_back_bonds": {"to": "O", "length_Å": [2.186, 2.189], "ICOHP_eV": [-3.56, -3.45], "ICOBI": [0.441, 0.416]}}, {"atoms": "4 O, bonded to 1 H of the added atoms", "rise_Å": 0.37, "Bader_charge_e": [-1.26, -1.25], "change_of_Löwdin_charge_e": 0.1, "back_bonds_an_atom": {"before": 2.5, "kept": 1.8, "broken": 0.8, "new": {"In": 0.2}}, "kept_back_bonds": {"to": "In", "length_Å": [2.171, 2.285], "ICOHP_eV": [-4.03, -2.77], "ICOBI": [0.524, 0.335]}}], "broken_back_bonds_in_the_cell": 5}, "levels_eV": {"about": "The edges are the highest filled and lowest empty levels on the mesh, from the vacuum over the top face. The whole slab's are often states of its untreated back, so the upper half's take only levels with a third or more of their weight above about the starting slab's middle, and can jump by 1 eV or more as a level crosses that share. They are a thin slab's, which may be surface states, and aren't the bulk's ionisation energy or electron affinity.", "edges": {"r²SCAN+rVV10": {"before": {"whole_slab": [-5.77, -4.0], "upper_half": [-5.77, -4.0]}, "after": {"whole_slab": [-6.84, -4.91], "upper_half": [-6.84, -4.91]}}, "HSE06": {"before": {"whole_slab": [-6.43, -3.7], "upper_half": [-6.43, -3.7]}, "after": {"whole_slab": [-7.55, -4.66], "upper_half": [-7.55, -4.66]}}}, "rise_of_the_vacuum_level_over_the_held_atoms'_potential": {"r²SCAN+rVV10": 1.06, "RPBE": 1.04, "rev-vdW-DF2": 0.99, "HSE06": 1.11}}, "other_structures": {"others_that_r²SCAN+rVV10_relaxed_to_within_0.01_to_0.2_eV_a_cell": 0, "some_with_other_sites_or_bonds (which needn't be the next lowest)": [{"r²SCAN+rVV10_energy_above_this_one_eV_a_cell": 0.22, "added_atoms": "4 H bonded to 1 O; 3 Cl bonded to 1 In; 1 Cl bonded to 2 In. Broken bonds of the surface's own: 3. New ones: 1."}, {"r²SCAN+rVV10_energy_above_this_one_eV_a_cell": 0.4, "added_atoms": "4 Cl bonded to 1 In; 4 H bonded to 1 O. Broken bonds of the surface's own: 0."}]}, "structure": {"about": "Relaxed in r²SCAN+rVV10, in Cartesian Å, and without its 89 deepest atoms.", "cell": [[14.324, 0.0, 0.0], [-7.162, 12.405, 0.0], [0.0, 0.0, 30.0]], "added": ["Cl 5.29 3.38 13.09", "H 2.91 2.82 12.78", "H 1.24 5.89 12.28", "Cl -4.08 8.16 12.18", "Cl 1.94 11.84 12.17", "Cl -0.07 8.82 12.06", "H 6.98 2.17 11.96", "H 5.50 5.33 11.88"], "others": ["H 3.17 6.34 12.94", "H -0.12 6.59 12.60", "H 2.42 4.29 12.60", "O 2.10 3.32 12.55", "H -5.42 11.46 12.33", "H 5.48 11.32 12.33", "H -0.06 2.00 12.29", "O 2.81 5.76 12.27", "O 0.23 5.78 12.19", "O -5.52 11.41 11.38", "O 5.46 11.43 11.37", "O -0.07 1.87 11.34", "O 10.95 2.24 11.02", "O 7.11 2.15 11.00", "O 6.91 8.34 10.99", "O 5.57 5.42 10.91", "O 3.64 1.69 10.87", "O 8.98 5.04 10.86", "O 3.77 8.28 10.79", "O -1.76 11.60 10.73", "O -2.07 4.98 10.65", "In 5.08 3.17 10.57", "In 8.73 9.36 10.43", "In 9.10 2.98 10.42", "In 7.45 6.40 10.41", "In 10.88 0.18 10.41", "In 1.83 2.75 10.39", "In 3.46 6.26 10.30", "In 10.69 6.28 10.25", "In 0.13 12.35 10.24", "In 7.13 12.37 10.20", "In -1.65 9.59 10.09", "In -1.65 3.02 10.09", "In 5.34 9.46 10.08", "In -0.35 6.05 10.05", "In 2.01 9.13 10.04", "In -3.67 12.22 10.04", "O 3.29 4.18 9.72", "O -1.92 7.56 9.72", "O 1.51 7.01 9.70", "O 0.40 10.33 9.59", "O 9.08 0.88 9.53", "O 0.31 3.94 9.50", "O -3.85 10.15 9.49", "O 9.10 7.52 9.47", "O 3.57 10.71 9.46", "O 7.17 10.48 9.27", "O 12.64 0.92 9.26", "O 1.59 0.90 9.24"]}, "run_times": ["r²SCAN+rVV10 relaxation of the starting surface in our DFT code, with other functionals' single points (138 atoms): 1,488 s on 16 vCPUs (Intel Xeon).", "r²SCAN+rVV10 relaxations of a gas in our DFT code, with other functionals' single points, 3 runs (2 to 4 atoms): 104 to 800 s each on 8 vCPUs (AMD EPYC, Intel Xeon).", "relaxations with the treatment undone, on the learned potential PET-MAD-S (1.6): 70 s on 16 vCPUs (Intel Xeon).", "HSE06 single points in our DFT code, from r²SCAN+rVV10's states (138 atoms): 56 s on one H200.", "basin hopping on the learned potentials PET-MAD-XS and PET-MAD-S (1.6), 2 runs (146 atoms): 2,342 to 3,956 s each on 16 vCPUs (AMD EPYC).", "random changes to structures, with no calculation, 2 runs: 7 to 9 s each on 4 vCPUs (AMD EPYC).", "relaxations with a learned potential, and not DFT, 3 runs (146 atoms): 2 to 35 s each on one shared H100.", "r²SCAN+rVV10 relaxations of a coverage's candidates in our DFT code, with other functionals' single points (146 atoms): 7,699 s on 16 vCPUs (Intel Xeon).", "r²SCAN+rVV10 relaxations of the surfaces that products leave behind, in our DFT code, with other functionals' single points (142 atoms): 6,445 s on 16 vCPUs (Intel Xeon).", "HSE06 single points in our DFT code, from r²SCAN+rVV10's states (146 atoms): 10,328 s on 32 vCPUs (AMD EPYC)."]}